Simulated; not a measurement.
{"series": "Responses to fields and strains: ZrO2 with 2 X on cation sites and 1 anion vacancy, in a cell of 32 formula units, stress-free", "what_changes": "the element X", "about": "These values are gathered from the members' own records, and the series may have further members that aren't given here. A pair of members is compared in the methods that have both. The methods disagree on it if two put it in opposite orders, each by more than any stated margin, and it's otherwise too close to tell if one is within that margin. Signs are counted likewise. A percentage is null where the mean size is within the margin. Agreement between methods doesn't show that they're right.", "quantities": [{"quantity": "the polar phase's mean static permittivity", "methods_and_checks": ["DFT, for one domain at 0 K, from structures that the learned potential PET-MAD proposed. Each functional has its own relaxations. Against measurements, the static permittivity of stress-free cells in r²SCAN+rVV10 had errors of −31 to +145% (8 values) in HfO2 and its alloys and −11 to +27% (6 values) in ZrO2 and its alloys."], "members": [{"member": "Al", "r²SCAN+rVV10": 29.5, "r²SCAN": 29.7, "PBEsol": 31.2, "LDA": 31.0, "HSE06": 28.1}, {"member": "Y", "r²SCAN+rVV10": 25.3, "r²SCAN": 26.0, "PBEsol": 26.5, "LDA": 25.0, "HSE06": 25.0}, {"member": "La", "r²SCAN+rVV10": 26.2, "r²SCAN": 27.1, "PBEsol": 27.5, "LDA": 25.8, "HSE06": 26.2}, {"member": "Gd", "r²SCAN+rVV10": 26.6, "r²SCAN": 27.2, "PBEsol": 27.7, "LDA": 27.6, "HSE06": 26.2}, {"member": "Ga", "r²SCAN+rVV10": 28.3, "r²SCAN": 29.0, "PBEsol": 29.5, "LDA": 28.4, "HSE06": 27.6}, {"member": "Sc", "r²SCAN+rVV10": 24.9, "r²SCAN": 25.6, "PBEsol": 26.2, "LDA": 24.5, "HSE06": 24.6}, {"member": "B", "r²SCAN+rVV10": 23.7, "r²SCAN": 24.4, "PBEsol": 24.9, "LDA": 23.4, "HSE06": 23.3}, {"member": "In", "r²SCAN+rVV10": 24.6, "r²SCAN": 25.4, "PBEsol": 26.0, "LDA": 24.3, "HSE06": 24.5}, {"member": "Nd", "r²SCAN+rVV10": 25.8, "r²SCAN": 26.7, "PBEsol": 27.2, "LDA": 25.5, "HSE06": 25.7}, {"member": "Sm", "r²SCAN+rVV10": 25.7, "r²SCAN": 26.5, "PBEsol": 26.9, "LDA": 25.3, "HSE06": 25.5}, {"member": "Dy", "r²SCAN+rVV10": 25.3, "r²SCAN": 26.1, "PBEsol": 26.6, "LDA": 25.1, "HSE06": 25.1}, {"member": "Er", "r²SCAN+rVV10": 25.2, "r²SCAN": 25.9, "PBEsol": 26.4, "LDA": 24.9, "HSE06": 25.0}, {"member": "Yb", "r²SCAN+rVV10": 25.0, "r²SCAN": 25.8, "PBEsol": 26.3, "LDA": 24.7, "HSE06": 24.8}, {"member": "Lu", "r²SCAN+rVV10": 24.9, "r²SCAN": 25.6, "PBEsol": 26.1, "LDA": 24.5, "HSE06": 24.7}, {"member": "Sb", "r²SCAN+rVV10": 25.9, "r²SCAN": 26.7, "PBEsol": 27.3, "LDA": 25.5, "HSE06": 25.7}, {"member": "Bi", "r²SCAN+rVV10": 26.0, "r²SCAN": 26.9, "PBEsol": 27.4, "LDA": 25.6, "HSE06": 26.0}, {"member": "Cr", "r²SCAN+rVV10": 24.4, "r²SCAN": 25.1, "PBEsol": 25.8, "LDA": 24.4, "HSE06": 24.2}, {"member": "Fe", "r²SCAN+rVV10": 26.6, "r²SCAN": 27.4, "PBEsol": 28.0, "LDA": 26.6, "HSE06": 26.1}, {"member": "Pr", "r²SCAN+rVV10": 25.9, "r²SCAN": 26.8, "PBEsol": 27.3, "LDA": 25.6, "HSE06": 25.8}, {"member": "Eu", "r²SCAN+rVV10": 27.2, "r²SCAN": 27.6, "PBEsol": 28.1, "LDA": 29.4, "HSE06": 26.5}, {"member": "Tb", "r²SCAN+rVV10": 26.3, "r²SCAN": 26.9, "PBEsol": 27.4, "LDA": 26.8, "HSE06": 25.9}, {"member": "Ho", "r²SCAN+rVV10": 25.3, "r²SCAN": 26.0, "PBEsol": 26.5, "LDA": 25.0, "HSE06": 25.1}, {"member": "Tm", "r²SCAN+rVV10": 25.1, "r²SCAN": 25.8, "PBEsol": 26.3, "LDA": 24.8, "HSE06": 24.9}], "agreement": {"margin": 0.3, "all methods": {"on_each_member's_sign": {"agree": 23, "disagree": 0}, "on_each_pair's_order": {"agree": 186, "disagree": 1, "too_close_to_tell": 66}}, "r²SCAN against r²SCAN+rVV10": {"on_each_member's_sign": {"agree": 23, "disagree": 0}, "on_each_pair's_order": {"agree": 203, "disagree": 0, "too_close_to_tell": 50}, "mean_difference": 0.717, "mean_absolute_difference_as_percent_of_the_mean_size": 2.8, "mean_absolute_difference_in_changes_between_members_as_percent_of_their_mean_size": 11.9}, "PBEsol against r²SCAN+rVV10": {"on_each_member's_sign": {"agree": 23, "disagree": 0}, "on_each_pair's_order": {"agree": 197, "disagree": 0, "too_close_to_tell": 56}, "mean_difference": 1.28, "mean_absolute_difference_as_percent_of_the_mean_size": 5.0, "mean_absolute_difference_in_changes_between_members_as_percent_of_their_mean_size": 12.3}, "LDA against r²SCAN+rVV10": {"on_each_member's_sign": {"agree": 23, "disagree": 0}, "on_each_pair's_order": {"agree": 202, "disagree": 1, "too_close_to_tell": 50}, "mean_difference": 0.0, "mean_absolute_difference_as_percent_of_the_mean_size": 1.8, "mean_absolute_difference_in_changes_between_members_as_percent_of_their_mean_size": 43.8}, "HSE06 against r²SCAN+rVV10": {"on_each_member's_sign": {"agree": 23, "disagree": 0}, "on_each_pair's_order": {"agree": 198, "disagree": 0, "too_close_to_tell": 55}, "mean_difference": -0.313, "mean_absolute_difference_as_percent_of_the_mean_size": 1.2, "mean_absolute_difference_in_changes_between_members_as_percent_of_their_mean_size": 21.0}}}, {"quantity": "the polar phase's e33, in C/m²", "methods_and_checks": ["DFT, for one domain at 0 K, from structures that the learned potential PET-MAD proposed. Each functional has its own relaxations. Signs are for an axis along the polarisation, as counted from the fluorite structure. This quantity wasn't checked against measurements in HfO2 or ZrO2."], "members": [{"member": "Al", "r²SCAN+rVV10": -1.41, "r²SCAN": -1.07, "PBEsol": -1.49, "LDA": -2.04, "HSE06": -0.94}, {"member": "Y", "r²SCAN+rVV10": -1.52, "r²SCAN": -1.31, "PBEsol": -1.39, "LDA": -1.63, "HSE06": -1.2}, {"member": "La", "r²SCAN+rVV10": -1.68, "r²SCAN": -1.49, "PBEsol": -1.58, "LDA": -1.83, "HSE06": -1.41}, {"member": "Gd", "r²SCAN+rVV10": -1.22, "r²SCAN": -1.01, "PBEsol": -1.13, "LDA": -1.26, "HSE06": -0.86}, {"member": "Ga", "r²SCAN+rVV10": -1.33, "r²SCAN": -1.14, "PBEsol": -1.23, "LDA": -1.4, "HSE06": -1.04}, {"member": "Sc", "r²SCAN+rVV10": -1.43, "r²SCAN": -1.25, "PBEsol": -1.35, "LDA": -1.57, "HSE06": -1.18}, {"member": "B", "r²SCAN+rVV10": -0.68, "r²SCAN": -0.54, "PBEsol": -0.61, "LDA": -0.77, "HSE06": -0.49}, {"member": "In", "r²SCAN+rVV10": -1.36, "r²SCAN": -1.21, "PBEsol": -1.29, "LDA": -1.48, "HSE06": -1.15}, {"member": "Nd", "r²SCAN+rVV10": -1.73, "r²SCAN": -1.51, "PBEsol": -1.61, "LDA": -1.87, "HSE06": -1.41}, {"member": "Sm", "r²SCAN+rVV10": -1.69, "r²SCAN": -1.47, "PBEsol": -1.55, "LDA": -1.81, "HSE06": -1.36}, {"member": "Dy", "r²SCAN+rVV10": -1.55, "r²SCAN": -1.34, "PBEsol": -1.42, "LDA": -1.66, "HSE06": -1.24}, {"member": "Er", "r²SCAN+rVV10": -1.5, "r²SCAN": -1.29, "PBEsol": -1.38, "LDA": -1.61, "HSE06": -1.19}, {"member": "Yb", "r²SCAN+rVV10": -1.45, "r²SCAN": -1.25, "PBEsol": -1.35, "LDA": -1.57, "HSE06": -1.16}, {"member": "Lu", "r²SCAN+rVV10": -1.43, "r²SCAN": -1.24, "PBEsol": -1.33, "LDA": -1.55, "HSE06": -1.16}, {"member": "Sb", "r²SCAN+rVV10": -1.37, "r²SCAN": -1.2, "PBEsol": -1.33, "LDA": -1.56, "HSE06": -1.14}, {"member": "Bi", "r²SCAN+rVV10": -1.52, "r²SCAN": -1.36, "PBEsol": -1.44, "LDA": -1.65, "HSE06": -1.31}, {"member": "Cr", "r²SCAN+rVV10": -1.7, "r²SCAN": -1.53, "PBEsol": -1.57, "LDA": -1.79, "HSE06": -1.46}, {"member": "Fe", "r²SCAN+rVV10": -1.31, "r²SCAN": -1.18, "PBEsol": -1.24, "LDA": -1.38, "HSE06": -1.15}, {"member": "Pr", "r²SCAN+rVV10": -1.74, "r²SCAN": -1.53, "PBEsol": -1.62, "LDA": -1.88, "HSE06": -1.43}, {"member": "Eu", "r²SCAN+rVV10": -1.2, "r²SCAN": -0.99, "PBEsol": -1.11, "LDA": -1.14, "HSE06": -0.83}, {"member": "Tb", "r²SCAN+rVV10": -1.24, "r²SCAN": -1.03, "PBEsol": -1.15, "LDA": -1.31, "HSE06": -0.89}, {"member": "Ho", "r²SCAN+rVV10": -1.52, "r²SCAN": -1.31, "PBEsol": -1.4, "LDA": -1.63, "HSE06": -1.22}, {"member": "Tm", "r²SCAN+rVV10": -1.47, "r²SCAN": -1.27, "PBEsol": -1.36, "LDA": -1.59, "HSE06": -1.18}], "agreement": {"margin": 0.015, "all methods": {"on_each_member's_sign": {"agree": 23, "disagree": 0}, "on_each_pair's_order": {"agree": 205, "disagree": 25, "too_close_to_tell": 23}}, "r²SCAN against r²SCAN+rVV10": {"on_each_member's_sign": {"agree": 23, "disagree": 0}, "on_each_pair's_order": {"agree": 235, "disagree": 7, "too_close_to_tell": 11}, "mean_difference": 0.197, "mean_absolute_difference_as_percent_of_the_mean_size": 13.7, "mean_absolute_difference_in_changes_between_members_as_percent_of_their_mean_size": 16.3}, "PBEsol against r²SCAN+rVV10": {"on_each_member's_sign": {"agree": 23, "disagree": 0}, "on_each_pair's_order": {"agree": 228, "disagree": 10, "too_close_to_tell": 15}, "mean_difference": 0.0922, "mean_absolute_difference_as_percent_of_the_mean_size": 6.9, "mean_absolute_difference_in_changes_between_members_as_percent_of_their_mean_size": 17.4}, "LDA against r²SCAN+rVV10": {"on_each_member's_sign": {"agree": 23, "disagree": 0}, "on_each_pair's_order": {"agree": 225, "disagree": 15, "too_close_to_tell": 13}, "mean_difference": -0.127, "mean_absolute_difference_as_percent_of_the_mean_size": 9.2, "mean_absolute_difference_in_changes_between_members_as_percent_of_their_mean_size": 37.3}, "HSE06 against r²SCAN+rVV10": {"on_each_member's_sign": {"agree": 23, "disagree": 0}, "on_each_pair's_order": {"agree": 224, "disagree": 9, "too_close_to_tell": 20}, "mean_difference": 0.289, "mean_absolute_difference_as_percent_of_the_mean_size": 20.1, "mean_absolute_difference_in_changes_between_members_as_percent_of_their_mean_size": 31.1}}}, {"quantity": "the polar phase's d33 with its plane clamped, in pm/V", "methods_and_checks": ["DFT, for one domain at 0 K, from structures that the learned potential PET-MAD proposed. Each functional has its own relaxations. Signs are for an axis along the polarisation, as counted from the fluorite structure. This quantity wasn't checked against measurements in HfO2 or ZrO2."], "members": [{"member": "Al", "r²SCAN+rVV10": -4.19, "r²SCAN": -2.97, "PBEsol": -5.15, "LDA": -8.21, "HSE06": -2.5}, {"member": "Y", "r²SCAN+rVV10": -4.12, "r²SCAN": -3.52, "PBEsol": -3.9, "LDA": -4.4, "HSE06": -3.09}, {"member": "La", "r²SCAN+rVV10": -4.89, "r²SCAN": -4.28, "PBEsol": -4.71, "LDA": -5.29, "HSE06": -3.89}, {"member": "Gd", "r²SCAN+rVV10": -3.26, "r²SCAN": -2.7, "PBEsol": -3.13, "LDA": -3.32, "HSE06": -2.21}, {"member": "Ga", "r²SCAN+rVV10": -3.62, "r²SCAN": -3.13, "PBEsol": -3.49, "LDA": -3.79, "HSE06": -2.76}, {"member": "Sc", "r²SCAN+rVV10": -3.77, "r²SCAN": -3.29, "PBEsol": -3.69, "LDA": -4.13, "HSE06": -2.99}, {"member": "B", "r²SCAN+rVV10": -1.96, "r²SCAN": -1.57, "PBEsol": -1.82, "LDA": -2.2, "HSE06": -1.4}, {"member": "In", "r²SCAN+rVV10": -3.6, "r²SCAN": -3.17, "PBEsol": -3.53, "LDA": -3.92, "HSE06": -2.9}, {"member": "Nd", "r²SCAN+rVV10": -4.98, "r²SCAN": -4.29, "PBEsol": -4.73, "LDA": -5.34, "HSE06": -3.82}, {"member": "Sm", "r²SCAN+rVV10": -4.79, "r²SCAN": -4.09, "PBEsol": -4.49, "LDA": -5.09, "HSE06": -3.62}, {"member": "Dy", "r²SCAN+rVV10": -4.25, "r²SCAN": -3.63, "PBEsol": -4.01, "LDA": -4.52, "HSE06": -3.23}, {"member": "Er", "r²SCAN+rVV10": -4.06, "r²SCAN": -3.45, "PBEsol": -3.85, "LDA": -4.32, "HSE06": -3.08}, {"member": "Yb", "r²SCAN+rVV10": -3.9, "r²SCAN": -3.33, "PBEsol": -3.74, "LDA": -4.2, "HSE06": -2.97}, {"member": "Lu", "r²SCAN+rVV10": -3.84, "r²SCAN": -3.29, "PBEsol": -3.69, "LDA": -4.14, "HSE06": -2.95}, {"member": "Sb", "r²SCAN+rVV10": -3.96, "r²SCAN": -3.42, "PBEsol": -3.95, "LDA": -4.49, "HSE06": -3.14}, {"member": "Bi", "r²SCAN+rVV10": -4.34, "r²SCAN": -3.84, "PBEsol": -4.24, "LDA": -4.72, "HSE06": -3.57}, {"member": "Cr", "r²SCAN+rVV10": -4.76, "r²SCAN": -4.29, "PBEsol": -4.58, "LDA": -4.99, "HSE06": -3.96}, {"member": "Fe", "r²SCAN+rVV10": -3.45, "r²SCAN": -3.13, "PBEsol": -3.42, "LDA": -3.64, "HSE06": -2.95}, {"member": "Pr", "r²SCAN+rVV10": -5.05, "r²SCAN": -4.37, "PBEsol": -4.81, "LDA": -5.42, "HSE06": -3.9}, {"member": "Eu", "r²SCAN+rVV10": -3.21, "r²SCAN": -2.64, "PBEsol": -3.08, "LDA": -3.03, "HSE06": -2.12}, {"member": "Tb", "r²SCAN+rVV10": -3.29, "r²SCAN": -2.73, "PBEsol": -3.15, "LDA": -3.43, "HSE06": -2.27}, {"member": "Ho", "r²SCAN+rVV10": -4.14, "r²SCAN": -3.53, "PBEsol": -3.92, "LDA": -4.41, "HSE06": -3.15}, {"member": "Tm", "r²SCAN+rVV10": -3.97, "r²SCAN": -3.39, "PBEsol": -3.79, "LDA": -4.26, "HSE06": -3.02}], "agreement": {"margin": 0.05, "all methods": {"on_each_member's_sign": {"agree": 23, "disagree": 0}, "on_each_pair's_order": {"agree": 207, "disagree": 27, "too_close_to_tell": 19}}, "r²SCAN against r²SCAN+rVV10": {"on_each_member's_sign": {"agree": 23, "disagree": 0}, "on_each_pair's_order": {"agree": 227, "disagree": 10, "too_close_to_tell": 16}, "mean_difference": 0.58, "mean_absolute_difference_as_percent_of_the_mean_size": 14.6, "mean_absolute_difference_in_changes_between_members_as_percent_of_their_mean_size": 20.1}, "PBEsol against r²SCAN+rVV10": {"on_each_member's_sign": {"agree": 23, "disagree": 0}, "on_each_pair's_order": {"agree": 230, "disagree": 8, "too_close_to_tell": 15}, "mean_difference": 0.11, "mean_absolute_difference_as_percent_of_the_mean_size": 4.9, "mean_absolute_difference_in_changes_between_members_as_percent_of_their_mean_size": 22.5}, "LDA against r²SCAN+rVV10": {"on_each_member's_sign": {"agree": 23, "disagree": 0}, "on_each_pair's_order": {"agree": 233, "disagree": 10, "too_close_to_tell": 10}, "mean_difference": -0.429, "mean_absolute_difference_as_percent_of_the_mean_size": 11.2, "mean_absolute_difference_in_changes_between_members_as_percent_of_their_mean_size": 59.0}, "HSE06 against r²SCAN+rVV10": {"on_each_member's_sign": {"agree": 23, "disagree": 0}, "on_each_pair's_order": {"agree": 215, "disagree": 16, "too_close_to_tell": 22}, "mean_difference": 0.953, "mean_absolute_difference_as_percent_of_the_mean_size": 24.0, "mean_absolute_difference_in_changes_between_members_as_percent_of_their_mean_size": 32.9}}}, {"quantity": "the tetragonal phase's mean static permittivity", "methods_and_checks": ["DFT, for one domain at 0 K, from structures that the learned potential PET-MAD proposed. Each functional has its own relaxations. Against measurements, the static permittivity of stress-free cells in r²SCAN+rVV10 had errors of −31 to +145% (8 values) in HfO2 and its alloys and −11 to +27% (6 values) in ZrO2 and its alloys."], "members": [{"member": "Al", "r²SCAN+rVV10": 41.5, "r²SCAN": 47.1, "PBEsol": 44.3, "LDA": 36.4, "HSE06": 45.4}, {"member": "Y", "r²SCAN+rVV10": 40.9, "r²SCAN": 46.6, "PBEsol": 43.3, "LDA": 35.7, "HSE06": 43.4}, {"member": "La", "note": "In HSE06 the tetragonal cell has distorted with the cell's own period, and only 72% of the Hf and Zr that could have eight bonds keep them. That can halve its permittivity. The other methods are in a less distorted form.", "r²SCAN+rVV10": 57.6, "r²SCAN": 64.6, "PBEsol": 53.4, "LDA": 40.9, "HSE06": 64.2}, {"member": "Gd", "r²SCAN+rVV10": 41.6, "r²SCAN": 47.8, "PBEsol": 43.8, "LDA": 35.9, "HSE06": 44.6}, {"member": "Ga", "r²SCAN+rVV10": 41.2, "r²SCAN": 46.9, "PBEsol": 43.9, "LDA": 36.0, "HSE06": 44.8}, {"member": "Sc", "r²SCAN+rVV10": 44.1, "r²SCAN": 51.1, "PBEsol": 47.5, "LDA": 37.8, "HSE06": 47.6}, {"member": "B", "note": "In every method the tetragonal cell has distorted with the cell's own period, and only 30 to 53% of the Hf and Zr that could have eight bonds keep them. That can halve its permittivity.", "r²SCAN+rVV10": 29.9, "r²SCAN": 30.3, "PBEsol": 32.0, "LDA": 33.1, "HSE06": 29.2}, {"member": "In", "r²SCAN+rVV10": 46.3, "r²SCAN": 54.1, "PBEsol": 50.3, "LDA": 39.3, "HSE06": 51.7}, {"member": "Nd", "note": "Its own record lists a doubt. In r²SCAN+rVV10 the tetragonal cell would deform if it were wholly free, so its permittivity is only that of a held cell. The other methods weren't tested for that.", "PBEsol": 46.2, "LDA": 37.2, "HSE06": 45.2}, {"member": "Sm", "r²SCAN+rVV10": 42.1, "r²SCAN": 48.6, "PBEsol": 44.1, "LDA": 36.0, "HSE06": 45.3}, {"member": "Dy", "r²SCAN+rVV10": 41.2, "r²SCAN": 47.1, "PBEsol": 43.5, "LDA": 35.8, "HSE06": 44.0}, {"member": "Er", "r²SCAN+rVV10": 40.9, "r²SCAN": 46.6, "PBEsol": 43.4, "LDA": 35.8, "HSE06": 43.5}, {"member": "Yb", "r²SCAN+rVV10": 40.7, "r²SCAN": 46.3, "PBEsol": 43.3, "LDA": 35.8, "HSE06": 43.3}, {"member": "Lu", "r²SCAN+rVV10": 40.9, "r²SCAN": 46.5, "PBEsol": 43.6, "LDA": 36.0, "HSE06": 43.4}, {"member": "Sb", "note": "In r²SCAN+rVV10, r²SCAN, PBEsol and HSE06 the tetragonal cell has distorted with the cell's own period, and only 53 to 76% of the Hf and Zr that could have eight bonds keep them. That can halve its permittivity. The other methods are in a less distorted form.", "r²SCAN+rVV10": 38.8, "r²SCAN": 39.3, "PBEsol": 41.1, "LDA": 39.5, "HSE06": 36.5}, {"member": "Bi", "note": "In r²SCAN and HSE06 the tetragonal cell has distorted with the cell's own period, and only 65 to 72% of the Hf and Zr that could have eight bonds keep them. That can halve its permittivity. The other methods are in a less distorted form.", "r²SCAN+rVV10": 46.8, "r²SCAN": 42.7, "PBEsol": 51.4, "LDA": 41.0, "HSE06": 37.6}, {"member": "Cr", "note": "In HSE06 the tetragonal cell has distorted with the cell's own period, and only 76% of the Hf and Zr that could have eight bonds keep them. That can halve its permittivity. The other methods are in a less distorted form.", "r²SCAN+rVV10": 48.8, "r²SCAN": 60.9, "PBEsol": 54.9, "LDA": 40.7, "HSE06": 42.3}, {"member": "Fe", "note": "Its own record lists a doubt. In r²SCAN+rVV10 the tetragonal cell would deform if it were wholly free, so its permittivity is only that of a held cell. The other methods weren't tested for that.", "PBEsol": 50.5, "LDA": 40.2, "HSE06": 50.9}, {"member": "Pr", "r²SCAN+rVV10": 49.0, "r²SCAN": 57.9, "PBEsol": 51.3, "LDA": 39.7, "HSE06": 61.8}, {"member": "Eu", "r²SCAN+rVV10": 41.8, "r²SCAN": 48.1, "PBEsol": 44.0, "LDA": 36.0, "HSE06": 45.0}, {"member": "Tb", "r²SCAN+rVV10": 41.4, "r²SCAN": 47.4, "PBEsol": 43.6, "LDA": 35.9, "HSE06": 44.2}, {"member": "Ho", "r²SCAN+rVV10": 41.0, "r²SCAN": 46.8, "PBEsol": 43.5, "LDA": 35.8, "HSE06": 43.7}, {"member": "Tm", "r²SCAN+rVV10": 40.8, "r²SCAN": 46.4, "PBEsol": 43.3, "LDA": 35.7, "HSE06": 43.4}]}, {"quantity": "the monoclinic phase's mean static permittivity", "methods_and_checks": ["DFT, for one domain at 0 K, from structures that the learned potential PET-MAD proposed. Each functional has its own relaxations. Against measurements, the static permittivity of stress-free cells in r²SCAN+rVV10 had errors of −31 to +145% (8 values) in HfO2 and its alloys and −11 to +27% (6 values) in ZrO2 and its alloys."], "members": [{"member": "Al", "r²SCAN+rVV10": 19.0, "r²SCAN": 19.3, "PBEsol": 19.9, "LDA": 18.9, "HSE06": 18.6}, {"member": "Y", "r²SCAN+rVV10": 19.3, "r²SCAN": 19.7, "PBEsol": 20.2, "LDA": 19.0, "HSE06": 19.0}, {"member": "La", "r²SCAN+rVV10": 20.6, "r²SCAN": 21.1, "PBEsol": 21.5, "LDA": 20.2, "HSE06": 20.3}, {"member": "Gd", "r²SCAN+rVV10": 19.5, "r²SCAN": 19.9, "PBEsol": 20.3, "LDA": 19.1, "HSE06": 19.1}, {"member": "Ga", "r²SCAN+rVV10": 19.4, "r²SCAN": 19.7, "PBEsol": 20.3, "LDA": 19.3, "HSE06": 18.9}, {"member": "Sc", "r²SCAN+rVV10": 19.3, "r²SCAN": 19.7, "PBEsol": 20.2, "LDA": 19.1, "HSE06": 18.9}, {"member": "B", "r²SCAN+rVV10": 18.5, "r²SCAN": 19.0, "PBEsol": 19.5, "LDA": 18.2, "HSE06": 18.3}, {"member": "In", "r²SCAN+rVV10": 19.3, "r²SCAN": 19.7, "PBEsol": 20.3, "LDA": 19.1, "HSE06": 19.0}, {"member": "Nd", "r²SCAN+rVV10": 20.2, "r²SCAN": 20.6, "PBEsol": 21.0, "LDA": 19.7, "HSE06": 19.8}, {"member": "Sm", "r²SCAN+rVV10": 19.6, "r²SCAN": 20.0, "PBEsol": 20.4, "LDA": 19.2, "HSE06": 19.3}, {"member": "Dy", "r²SCAN+rVV10": 19.3, "r²SCAN": 19.8, "PBEsol": 20.2, "LDA": 19.0, "HSE06": 19.0}, {"member": "Er", "r²SCAN+rVV10": 19.2, "r²SCAN": 19.7, "PBEsol": 20.1, "LDA": 19.0, "HSE06": 18.9}, {"member": "Yb", "r²SCAN+rVV10": 19.4, "r²SCAN": 19.7, "PBEsol": 20.2, "LDA": 19.1, "HSE06": 19.0}, {"member": "Lu", "r²SCAN+rVV10": 19.3, "r²SCAN": 19.7, "PBEsol": 20.2, "LDA": 19.0, "HSE06": 19.0}, {"member": "Sb", "r²SCAN+rVV10": 20.9, "r²SCAN": 21.1, "PBEsol": 21.8, "LDA": 20.7, "HSE06": 20.1}, {"member": "Bi", "r²SCAN+rVV10": 20.8, "r²SCAN": 21.1, "PBEsol": 21.6, "LDA": 20.4, "HSE06": 20.3}, {"member": "Cr", "r²SCAN+rVV10": 19.3, "r²SCAN": 19.7, "PBEsol": 20.6, "LDA": 19.2, "HSE06": 18.9}, {"member": "Fe", "r²SCAN+rVV10": 20.0, "r²SCAN": 20.4, "PBEsol": 21.2, "LDA": 20.1, "HSE06": 19.4}, {"member": "Pr", "r²SCAN+rVV10": 20.3, "r²SCAN": 20.7, "PBEsol": 21.1, "LDA": 19.9, "HSE06": 19.9}, {"member": "Eu", "r²SCAN+rVV10": 19.5, "r²SCAN": 20.0, "PBEsol": 20.4, "LDA": 19.2, "HSE06": 19.2}, {"member": "Tb", "r²SCAN+rVV10": 19.4, "r²SCAN": 19.8, "PBEsol": 20.3, "LDA": 19.1, "HSE06": 19.1}, {"member": "Ho", "r²SCAN+rVV10": 19.3, "r²SCAN": 19.7, "PBEsol": 20.2, "LDA": 19.0, "HSE06": 19.0}, {"member": "Tm", "r²SCAN+rVV10": 19.4, "r²SCAN": 19.8, "PBEsol": 20.3, "LDA": 19.1, "HSE06": 19.0}], "agreement": {"margin": 0.2, "all methods": {"on_each_member's_sign": {"agree": 23, "disagree": 0}, "on_each_pair's_order": {"agree": 127, "disagree": 1, "too_close_to_tell": 125}}, "r²SCAN against r²SCAN+rVV10": {"on_each_member's_sign": {"agree": 23, "disagree": 0}, "on_each_pair's_order": {"agree": 150, "disagree": 0, "too_close_to_tell": 103}, "mean_difference": 0.396, "mean_absolute_difference_as_percent_of_the_mean_size": 2.0, "mean_absolute_difference_in_changes_between_members_as_percent_of_their_mean_size": 12.8}, "PBEsol against r²SCAN+rVV10": {"on_each_member's_sign": {"agree": 23, "disagree": 0}, "on_each_pair's_order": {"agree": 144, "disagree": 0, "too_close_to_tell": 109}, "mean_difference": 0.913, "mean_absolute_difference_as_percent_of_the_mean_size": 4.7, "mean_absolute_difference_in_changes_between_members_as_percent_of_their_mean_size": 18.1}, "LDA against r²SCAN+rVV10": {"on_each_member's_sign": {"agree": 23, "disagree": 0}, "on_each_pair's_order": {"agree": 131, "disagree": 0, "too_close_to_tell": 122}, "mean_difference": -0.27, "mean_absolute_difference_as_percent_of_the_mean_size": 1.4, "mean_absolute_difference_in_changes_between_members_as_percent_of_their_mean_size": 23.2}, "HSE06 against r²SCAN+rVV10": {"on_each_member's_sign": {"agree": 23, "disagree": 0}, "on_each_pair's_order": {"agree": 148, "disagree": 0, "too_close_to_tell": 105}, "mean_difference": -0.383, "mean_absolute_difference_as_percent_of_the_mean_size": 2.0, "mean_absolute_difference_in_changes_between_members_as_percent_of_their_mean_size": 20.1}}}]}